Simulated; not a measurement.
{"material": "amorphous Si₆₈B₂₀Al₁₂ oxide", "family": "silicate glasses and oxynitrides", "design": {"base": "Si", "second": "B", "second_percent": 20, "third": "Al", "third_percent": 12, "fourth": null, "fourth_percent": 0, "nitrogen": 0}, "nominal_atomic_percent": {"Al": 4.23, "B": 7.04, "O": 64.79, "Si": 23.94}, "method": "The learned potential PET-MAD-S 1.6 cooled 6 melts of about 100 atoms (starting temperature 4100 to 4500 K) at 110 to 120 K/ps, with its pressure corrected to DFT's, to 45% of their starting temperature, and then to 300 K in a few ps. r²SCAN+rVV10 then relaxed each glass's atoms and volume at 0 K. Springs kept the hot anions from pairing. So fast a quench leaves more disorder than a real glass has, and the composition may really crystallise or unmix. VASP then calculated the cells in r²SCAN+rVV10 at one k-point, without spin. A cell counts as relaxed if no force is over 0.15 eV/Å. A learned potential proposes how the ions follow a strain or a field, and directions in which it slides are pinned. That can leave one cell's modulus a fifth too high. The moduli are Voigt's averages, an upper bound. Neighbours are counted within 1.32 times the cation's usual distance to its three nearest anions, and their means are over the cations. The mean bond length averages each kind of bond's median. The formation energy is from the elements' crystals and molecules, whose runs had their own cutoff and k-meshes, with no correction. The electrons' responses are plain r²SCAN's. The spectrum is of independent electrons on a finer mesh, with the empty bands raised by HSE06's shift. Tauc's line is fitted where α is 30,000 to 200,000 per cm, and no gap is given where it ends well below the cells' lowest transitions. The index is at 633 nm, from ε∞ in a finite field, with that spectrum's dispersion.", "check_against_measurements": {"summary": "Against measurements on dense films and bulk glasses of oxides and oxynitrides, this method's mean error, and its root-mean-square error in a change, were: density 1% low and 5% (45 cases); Young's modulus 18% low and 21% (29 cases); index 1% high and 3% (34 cases); dielectric constant κ 3% low and 37% (76 cases); Tauc gap 13% low and 23% (31 cases, and 1 with no value). Over amorphous materials of all sorts, they were 1% high and 2% for 50 bond lengths, and 1% high and 13% for 53 coordination numbers. No formation energy or thermal conductivity was compared.", "properties": {"density": {"bar": "met", "least_change_taken_as_resolved": "12%"}, "Young's modulus": {"bar": "missed, with an error in a change of 21% (23% among films), against a bar of 11% and 64% for predicting no change", "least_change_taken_as_resolved": "26%"}, "refractive index": {"bar": "missed, with an error in a change of 4.1% among films, against a bar of 3.5% and 19% for predicting no change", "least_change_taken_as_resolved": "7%"}, "dielectric constant κ": {"bar": "missed, with an error in a change of 37% (45% among films), against a bar of 15% and 90% for predicting no change", "least_change_taken_as_resolved": "57%"}, "Tauc gap": {"bar": "missed, with an error in a change of 23%, against a bar of 9% and 39% for predicting no change", "least_change_taken_as_resolved": "26%"}, "mean bond length": {"bar": "missed, with an error in a change of 2.7% among films, against a bar of 2% and 22% for predicting no change", "least_change_taken_as_resolved": "4%"}, "mean coordination number": {"bar": "missed, with an error in a change of 13% (15% among films), against a bar of 10% and 69% for predicting no change", "least_change_taken_as_resolved": "17%"}}}, "caution": "Some of these results are doubtful; see the notes after them.", "density_g_per_cm3": {"mean": 2.172, "standard_error": 0.032, "cells": 6}, "youngs_modulus_gpa": {"mean": 57.273, "standard_error": 1.813, "cells": 6}, "refractive_index": {"mean": 1.46, "standard_error": 0.005, "cells": 4}, "static_dielectric_constant": {"mean": 3.877, "standard_error": 0.069, "cells": 4}, "tauc_gap_ev": {"mean": 7.535, "standard_error": 0.052, "cells": 4}, "mean_coordination": {"mean": 3.802, "standard_error": 0.011, "cells": 6}, "mean_bond_length_angstrom": {"mean": 1.595, "standard_error": 0.002, "cells": 6}, "formation_energy_ev_per_atom": {"mean": -2.894, "standard_error": 0.007, "cells": 6}, "reuss_lower_bound_on_youngs_modulus_gpa": 44.099, "neighbours": {"Al": {"O": {"number": 4.038, "median_distance_angstrom": 1.739}}, "B": {"O": {"number": 2.952, "median_distance_angstrom": 1.367}}, "O": {"Al": {"number": 0.269, "median_distance_angstrom": 1.739}, "B": {"number": 0.318, "median_distance_angstrom": 1.367}, "Si": {"number": 1.479, "median_distance_angstrom": 1.618}}, "Si": {"O": {"number": 4.007, "median_distance_angstrom": 1.618}}}, "spectrum": {"note": "Near and below the gap it includes the defect states that so fast a quench leaves.", "photon_energy_ev": [6.5, 7.0, 7.5, 8.0, 8.5, 9.0, 9.5, 10.0, 10.5], "epsilon_2": [0.002, 0.009, 0.035, 0.083, 0.192, 0.354, 0.696, 1.003, 1.344]}, "notes_on_the_results": {"known_limit": "Over the 6 cells of amorphous Si₆₈B₂₀Al₁₂ oxide, 3 of the 42 B atoms have only two neighbours. The learned potential's fast quench often leaves such atoms, so boron's coordination here, and the properties that depend on it, needn't be a real glass's.", "remarks": ["HSE06's highest filled and lowest empty levels at Γ, which may be a defect's, lie 6.50, 6.61, 6.41, 6.01 eV apart in the cells. It puts the six levels on each side of the gap 1.12 eV further apart, on average, than r²SCAN does.", "Tauc's line is fitted to the cells' mean r²SCAN spectrum of independent electrons, raised by that much, where α is 30,000 to 200,000 cm⁻¹. α first reaches 10,000 cm⁻¹ at 7.65 eV and 100,000 cm⁻¹ at 9.10 eV.", "The cells' own indices are 1.451, 1.458, 1.457, 1.475, and those cells' mean density is 2.127 g/cm³."]}, "run_times": ["melt and quench on the learned potential PET-MAD-S 1.6 (with VASP's single points, to correct its pressure), 6 runs (97 to 102 atoms): 2,914 to 9,785 s each on 4 vCPUs (AMD EPYC, Intel Xeon).", "r²SCAN+rVV10 relaxation in VASP, 6 runs (97 to 102 atoms): 234 to 694 s each on 16 vCPUs (AMD EPYC, Intel Xeon).", "r²SCAN response to a field in VASP, 4 runs (97 to 102 atoms): 774 to 1,760 s each on 16 vCPUs (AMD EPYC, Intel Xeon).", "r²SCAN+rVV10 force constants in VASP, 4 runs (97 to 102 atoms): 660 to 784 s each on 16 vCPUs (AMD EPYC, Intel Xeon).", "r²SCAN+rVV10 elastic constants in VASP, 6 runs (97 to 102 atoms): 693 to 1,325 s each on 16 vCPUs (AMD EPYC, Intel Xeon).", "HSE06 levels in VASP, 4 runs (97 to 102 atoms): 106 to 163 s each on 16 vCPUs (AMD EPYC, Intel Xeon).", "r²SCAN optical spectrum in VASP, 4 runs (97 to 102 atoms): 381 to 656 s each on 16 vCPUs (AMD EPYC, Intel Xeon).", "r²SCAN response to a field in VASP (again, by damped steps, as the Born charges had missed their sum rule), 3 runs (97 to 102 atoms): 944 to 2,067 s each on 16 vCPUs (AMD EPYC, Intel Xeon)."]}